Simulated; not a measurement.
{"formula": "Au2O2(SO4)", "space_group": "Pc", "property": "Bader charges", "method": {"name": "r²SCAN, with Bader's analysis of the density", "program": "our DFT code", "known_error": "In our tests on over 100 crystals, our DFT code's and VASP's mean charges of an element differed by 0.01 e in the median, and by about 0.3 e at most, in perchlorates, where our DFT code's match a calculation with all the electrons."}, "notes": ["Sites are numbered by element in the order of the structure's list, and are given only where an element's atoms differ by 0.05 e or more.", "A Bader charge is not an oxidation state: in a salt it's usually smaller, and in an alloy it also counts how the atoms share the space.", "Our own script averages the atoms' charges, and gives any maximum of the density on a bond between two like atoms of a non-metal or metalloid to those atoms.", "The values leave out spin–orbit coupling.", "The remaining notes are on the crystal's structure and ground state.", "In our tests on compounds of Rh, Ir, Pd, Pt or Au with oxygen or a halogen, the gap in r²SCAN was typically 30 to 50% narrower than HSE06's, which may itself be too wide."], "structure": {"cell": {"a": 7.077, "b": 4.566, "c": 7.755, "beta": 104.54}, "sites": [["Au", "2a", 0, 0.1691, 0], ["Au", "2a", 0.3582, 0.3209, 0.6098], ["S", "2a", 0.6826, 0.175, 0.1979], ["O", "2a", 0.1176, 0.5056, 0.1365], ["O", "2a", 0.2415, 0.0123, 0.9632], ["O", "2a", 0.5167, 0.3253, 0.2444], ["O", "2a", 0.6334, 0.1351, 0.6498], ["O", "2a", 0.7341, 0.3239, 0.0454], ["O", "2a", 0.8536, 0.1838, 0.3543]], "relaxed_in": "r²SCAN", "starting_structure": "a calculated one from the Alexandria database"}, "values": {"mean_charges_e": {"Au": 1.28, "S": 4.06, "O": -1.1}, "charges_of_unlike_sites_e": {"O1": -0.73, "O2": -0.74, "O3": -1.28, "O4": -1.29, "O5": -1.27, "O6": -1.29}, "mean_basin_volumes_Å3": {"Au": 18.9, "S": 3.5, "O": 13.3}}, "ground_state": {"method": "r²SCAN", "program": "our DFT code", "energy_above_hull_meV_per_atom": 80, "magnetic_order": "none"}, "run_times": {"this_property": ["Our DFT code, r²SCAN single point with Bader charges (18 atoms, 160 k-points): 20 s on 16 vCPUs (AMD EPYC)."]}}